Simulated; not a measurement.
{"about": "The threshold displacement energy is the least kinetic energy that one atom of a crystal has to be given for a defect to be left behind. It decides which ions and electrons damage the crystal in plasma etching, ion implantation and electron microscopy, and it depends strongly on the direction of the kick.", "case": "In, bonded to 4 As, in InGaAs2 (CuAu-ordered zinc blende structure), kicked in one direction (about 3° off [1 0 0], 56° from pointing at a bonded neighbour)", "series": ["Displacing In, bonded to 4 As, in InGaAs2 (CuAu-ordered zinc blende structure), as the kick's direction (indexed in pseudo-cubic axes) changes", "Displacing an atom A, bonded to 4 Z, in crystals AXZ2 of the CuAu-ordered zinc blende structure, with the kick's direction fixed (about 3° off [1 0 0], 56° from pointing at a bonded neighbour), as the crystal changes"], "method": "Born–Oppenheimer molecular dynamics in r²SCAN, in VASP (plane waves to 300 eV, the PAW files In_d_GW, Ga, As, one mean-value k-point, no spin, and Gaussian smearing of 0.1 eV), in a cell of 144 atoms at the lattice constants of r²SCAN. One atom of the relaxed crystal is given the kick, and our own velocity Verlet integrator moves the atoms on VASP's forces. Friction on the half of the atoms that lie farthest from the kick stands in for the rest of the crystal. A trajectory ends once every atom is back on a site of its own element, though not necessarily its first one, or once the damage has stopped changing. What is left is then relaxed, and counts as damage if an atom is still out of place and the cell lies over 0.5 eV above the perfect one. The kick is raised in strides of 20%, or more while no atom gets far, and the first stride that leaves damage is halved. Where an atom first went over 1.8 bonds and came back, at under two thirds of the threshold, the kicks 9.5% on either side are tried too. This ordered crystal stands in for the alloy in chips, which is random.", "limits": "The nuclei are classical and start at rest, with no thermal or zero-point motion, which would blur the threshold. The electrons stay in their lowest state without spin, so excited states and doping play no part. The cell as a whole is neutral, though a vacancy and an interstitial in it can take opposite charges. Damage counts as lasting if it's still there at the end, however small the barrier to its healing, so much of it may not survive at room temperature. A stronger kick doesn't always leave more damage, and a narrow window of damage can be missed between the kicks that were tried, or below them.", "tests_of_the_method": "The cell's size, the friction and the rules for ending a trajectory were tested without DFT, on 180 thresholds in eight classical models of Si, diamond, SiC, GaN, CdTe, quartz and MgO, against longer runs in cells of about 4,000 atoms with no friction, and with the damage relaxed in both. Of the thresholds for any damage, 60% were the same and 86% within 20%, but 8% differed by over a factor of 1.5, and those for a vacancy and an interstitial did about as well. In the same models a search in steps of 9.5% found a lower window of damage in a tenth of the cases, a median 30% lower. The PAW files' errors at short range are from two free atoms' energy in r²SCAN, in VASP at 400 eV, less that with all electrons, in PySCF. Of 24 relaxed vacancy–interstitial pairs that were drawn at random (in Al2O3, AlN, GaAs, Ge, MgO, Si3N4, SiC, SiGe, SiO2), and run for 0.5 ps at about 250 K, 24 lasted. ", "lab_check": "In tetrahedral semiconductors this method passed its check against measurements. It sets r²SCAN's least threshold for a vacancy and an interstitial, over 10 to 16 directions, against one study's least threshold for each atom, as measured by irradiation with electrons: Si in Si, 10.4 against 12.9 eV (−19%, Loferski and Rappaport, Phys. Rev. 111, 432 (1958)); Ge in Ge, 9.52 against 14.5 eV (−34%, Loferski and Rappaport, Phys. Rev. 111, 432 (1958)); C in diamond, 31.1 against 35 eV (−11%, Phys. Rev. B 14, 3690 (1976)); C in SiC (3C), 18 against 21 eV (−14%, Limoge, C. R. Physique 9, 370 (2008)); As in GaAs, 10.4 against 10 eV (+4%, Barry et al., IEEE Trans. Nucl. Sci. 37, 1726 (1990)); P in InP, 10.4 against 8 eV (+30%, Massarani and Bourgoin, Phys. Rev. B 34, 2470 (1986)); Ga in GaN, 23.7 against 19 eV (+25%, IEEE Trans. Nucl. Sci. (2002)). The median error is 19%, against a pass mark of 25%. Of the 13 pairs whose measured values differ by a factor of 1.5 or more, 11 are in the right order, against a mark of 80%, and the error in their log ratios is 32% of those ratios' size, against a mark of 50%. Our rule for an empty site was changed after InP's first results had been seen. That is 7 of the 14 atoms that were planned, and the rest were left out for their cost and their little use in chips. Indium in InP wasn't among them, as its two measurements disagree (3 to 4 eV, and 6.7), but our 10.4 eV is at least 55% over both, and with 6.7 the pairs' order would just miss its mark. Our damage may be among any element and has to last only a picosecond or less, whereas a measurement is put down to one element, and sees only defects that last far longer.", "crystal_in_r²SCAN": {"name": "InGaAs2 (CuAu-ordered zinc blende structure)", "axes_in_which_directions_are_indexed_Å": {"a": [4.153, 4.153, 0.0], "b": [-4.153, 4.153, 0.0], "c": [0.0, 0.0, 5.921]}, "volume_per_atom_Å³": 25.53, "masses_Da": {"In": 114.82, "Ga": 69.72, "As": 74.92}, "shortest_distance_between_the_supercell's_images_Å": 17.2, "the_struck_atom's_bonds_Å": {"As": [2.62, 2.62, 2.62, 2.62]}, "the_struck_atom's_Bader_charge": 0.78, "mean_Bader_charges": {"In": 0.78, "Ga": 0.68, "As": -0.73}}, "direction": {"name": "about 3° off [1 0 0], 56° from pointing at a bonded neighbour", "unit_vector": [0.675, 0.737, -0.029], "atoms_near_its_line": [{"element": "As", "ahead_Å": 1.45, "aside_Å": 2.18}, {"element": "As", "ahead_Å": 1.48, "aside_Å": 2.16}, {"element": "As", "ahead_Å": 4.29, "aside_Å": 2.39}, {"element": "As", "ahead_Å": 4.51, "aside_Å": 1.94}]}, "threshold_displacement_energy_in_r²SCAN": {"for_any_lasting_damage": {"eV": 18.0, "between_eV": [17.2, 18.8]}, "for_a_vacancy_and_an_interstitial": {"eV": 18.0, "between_eV": [17.2, 18.8]}, "about": "Each is the middle of the two kicks that it lies between. The second needs an empty site: one that is left over when as many sites as possible are each given an atom of their own, within 0.8 of their shortest bond, or 0.65 for an atom of another element that has a nearer site. The second is usually sought up to three times the first, or 153 eV. The first also counts switched bonds and swapped atoms, if they cost over 0.5 eV. Either counts damage among any of the crystal's elements, and not only the struck one."}, "kicks_tried_in_r²SCAN": [{"kick_eV": 6.91, "outcome": "no damage: the crystal healed", "farthest_move_of_the_struck_atom_Å": 2.77, "most_kinetic_energy_of_another_atom_eV": 0.6, "fs": 483, "steps": 74, "drift_in_energy_as_percent_of_the_kick": 1.4}, {"kick_eV": 8.29, "outcome": "no damage: the crystal healed", "farthest_move_of_the_struck_atom_Å": 3.14, "most_kinetic_energy_of_another_atom_eV": 0.8, "fs": 485, "steps": 77, "drift_in_energy_as_percent_of_the_kick": 1.6}, {"kick_eV": 9.95, "outcome": "no damage: the crystal healed", "farthest_move_of_the_struck_atom_Å": 3.44, "most_kinetic_energy_of_another_atom_eV": 0.9, "fs": 481, "steps": 80, "drift_in_energy_as_percent_of_the_kick": 1.0}, {"kick_eV": 11.9, "outcome": "no damage: the crystal healed", "farthest_move_of_the_struck_atom_Å": 3.69, "most_kinetic_energy_of_another_atom_eV": 0.8, "fs": 508, "steps": 86, "drift_in_energy_as_percent_of_the_kick": 1.5}, {"kick_eV": 14.3, "outcome": "no damage: the crystal healed", "farthest_move_of_the_struck_atom_Å": 3.9, "most_kinetic_energy_of_another_atom_eV": 1.7, "fs": 683, "steps": 112, "drift_in_energy_as_percent_of_the_kick": -0.3}, {"kick_eV": 17.2, "outcome": "no damage: the crystal healed", "farthest_move_of_the_struck_atom_Å": 4.08, "most_kinetic_energy_of_another_atom_eV": 3.5, "fs": 959, "steps": 159, "drift_in_energy_as_percent_of_the_kick": 0.2}, {"kick_eV": 18.8, "outcome": "damage (empty sites: 1 In; atoms between sites or sharing one: 1 In)", "farthest_move_of_the_struck_atom_Å": 5.93, "most_kinetic_energy_of_another_atom_eV": 4.7, "stored_energy_eV": 5.25, "fs": 1120, "steps": 183, "drift_in_energy_as_percent_of_the_kick": 0.1}, {"kick_eV": 20.6, "outcome": "damage (empty sites: 1 In; atoms between sites or sharing one: 1 In)", "farthest_move_of_the_struck_atom_Å": 6.24, "most_kinetic_energy_of_another_atom_eV": 6.1, "stored_energy_eV": 5.25, "fs": 939, "steps": 163, "drift_in_energy_as_percent_of_the_kick": -0.3}], "course_of_the_weakest_damaging_kick_in_r²SCAN": {"kick_eV": 18.8, "columns": ["fs", "the struck atom's distance from its site, Å", "its kinetic energy, eV", "the cell's potential energy, eV"], "rows": [[7.02, 0.39, 18.16, 0.61], [11.11, 0.62, 17.36, 1.4], [15.31, 0.84, 16.32, 2.3], [21.85, 1.17, 14.85, 3.43], [33.38, 1.73, 13.33, 4.2], [50.39, 2.52, 12.01, 4.96], [74.69, 3.52, 7.31, 8.96], [113.37, 4.15, 0.02, 10.57], [165.99, 4.08, 0.02, 12.75], [249.26, 4.0, 0.06, 13.87], [376.76, 3.9, 0.03, 11.09], [556.76, 4.66, 1.46, 10.12], [835.47, 5.79, 0.05, 9.3]], "highest_potential_energy": {"eV": 14.28, "as_percent_of_the_kick": 76, "fs": 219.3, "the_struck_atom's_distance_from_its_site_Å": 4.02}, "most_kinetic_energy_of_another_atom": {"element": "In", "eV": 4.7, "fs": 113.4}, "closest_approaches_Å": {"As–As": 2.88, "As–Ga": 2.14, "As–In": 2.22, "Ga–Ga": 3.51, "Ga–In": 2.93, "In–In": 2.15}, "error_of_the_PAW_files_for_two_free_atoms_that_close_as_percent_of_the_kick": {"As–Ga": 0.1, "In–In": -0.2}}, "what_it_leaves_in_r²SCAN": {"kick_eV": 18.8, "the_struck_atom_ends": "on another site of its own element, 5.6 Å from its start", "empty_sites": [{"element": "In", "from_the_struck_atom's_site_Å": 0.0}], "atoms_out_of_place": 1, "those_atoms": [{"atom": "another In (number 28)", "moved_Å": 2.94, "nearest_site": "As", "from_that_site_Å": 2.62, "from_the_nearest_empty_site_or_its_periodic_image_Å": 8.81, "neighbours_Å": [["As", 2.68], ["As", 2.68], ["As", 2.68], ["As", 2.68], ["Ga", 3.11], ["Ga", 3.11], ["In", 3.13], ["In", 3.13]]}], "atoms_that_took_a_like_atom's_site": 1, "stored_energy_eV": 5.25, "stored_as_percent_of_the_kick": 28}, "energies_by_method": {"about": "Single points in VASP, without spin, on the r²SCAN structures from the kick of 18.8 eV, each less the perfect cell's energy in the same method. They show how far the methods agree on the energies behind the threshold, and aren't thresholds themselves.", "potential_energy_of_its_highest_frame": {"r²SCAN": {"eV": 14.28}, "PBEsol": {"eV": 12.49, "percent_over_r²SCAN": -12.6}, "RPBE": {"eV": 13.23, "percent_over_r²SCAN": -7.4}, "HSE06": {"eV": 14.48, "percent_over_r²SCAN": 1.4}, "with_other_settings": {"r²SCAN on four k-points": {"eV": 14.18, "percent_over_r²SCAN": -0.7}}, "the_methods_agree_on_its_sign": true}, "energy_stored_in_the_relaxed_damage": {"r²SCAN": {"eV": 5.25}, "PBEsol": {"eV": 4.45, "percent_over_r²SCAN": -15.2}, "RPBE": {"eV": 4.39, "percent_over_r²SCAN": -16.4}, "HSE06": {"eV": 5.5, "percent_over_r²SCAN": 4.8}, "with_other_settings": {"r²SCAN on four k-points": {"eV": 5.26, "percent_over_r²SCAN": 0.3}}, "the_methods_agree_on_its_sign": true}, "spin": "In r²SCAN, a start from parallel moments on the atoms around the damage finds no lower state with spin."}, "projectiles_from_r²SCAN's_threshold_for_any_damage": {"about": "The least energy with which each could hand a free atom of this element 18.0 eV, in one head-on collision. These aren't a real ion's thresholds: it loses energy on its way in and pushes on several atoms at once, but in a compound can hand on more by way of another element's atom.", "ions_eV": {"H": 522.0, "He": 138.0, "B": 57.2, "F": 36.9, "Ar": 23.5, "As": 18.8, "Xe": 18.1}, "electron_keV": 595.0}, "structures": {"about": "Lengths are in Å, positions are Cartesian, and atoms are counted from 0.", "primitive_cell": {"symbols": ["In", "Ga", "As", "As"], "cell": [[4.1531, 0.0, 0.0], [0.0, 4.1531, 0.0], [0.0, 0.0, 5.9211]], "positions": [[0.0, 0.0, 0.0], [2.0765, 2.0765, 2.9606], [0.0, 2.0765, 1.5979], [2.0765, 0.0, 4.3232]]}, "struck_atom_of_the_primitive_cell": 0, "supercell_in_primitive_vectors": [[3, 0, 2], [0, 3, 2], [-3, 0, 2]], "struck_atom_of_the_supercell": {"number": 0, "starts_at": [-8.306, 0.0, 11.842]}, "supercell_after_the_kick_of_18.8_eV": {"symbols": ["In", "Ga", "As", "As", "In", "Ga", "As", "As", "In", "Ga", "As", "As", "In", "Ga", "As", "As", "In", "Ga", "As", "As", "In", "Ga", "As", "As", "In", "Ga", "As", "As", "In", "Ga", "As", "As", "In", "Ga", "As", "As", "In", "Ga", "As", "As", "In", "Ga", "As", "As", "In", "Ga", "As", "As", "In", "Ga", "As", "As", "In", "Ga", "As", "As", "In", "Ga", "As", "As", "In", "Ga", "As", "As", "In", "Ga", "As", "As", "In", "Ga", "As", "As", "In", "Ga", "As", "As", "In", "Ga", "As", "As", "In", "Ga", "As", "As", "In", "Ga", "As", "As", "In", "Ga", "As", "As", "In", "Ga", "As", "As", "In", "Ga", "As", "As", "In", "Ga", "As", "As", "In", "Ga", "As", "As", "In", "Ga", "As", "As", "In", "Ga", "As", "As", "In", "Ga", "As", "As", "In", "Ga", "As", "As", "In", "Ga", "As", "As", "In", "Ga", "As", "As", "In", "Ga", "As", "As", "In", "Ga", "As", "As", "In", "Ga", "As", "As"], "cell": [[12.4592, 0.0, 11.8422], [0.0, 12.4592, 11.8422], [-12.4592, 0.0, 11.8422]], "positions": [[-4.31, 3.99, 11.84], [-6.39, 2.05, 14.73], [-8.32, 1.71, 13.25], [-6.24, -0.01, 16.15], [-8.34, 3.95, 11.94], [-6.44, 6.22, 14.91], [-8.36, 6.17, 13.4], [-6.24, 4.12, 16.15], [-8.32, 4.16, 17.76], [-6.24, 6.27, 20.76], [-8.3, 6.24, 19.36], [-6.21, 4.17, 22.08], [-8.32, 8.34, 17.78], [-6.24, 10.51, 20.81], [-8.3, 10.39, 19.38], [-6.25, 8.35, 22.09], [-4.14, -0.02, 5.92], [-2.08, 1.86, 8.77], [-4.18, 2.06, 7.53], [-2.13, -0.06, 10.28], [-4.35, -0.04, 11.75], [-2.12, 2.06, 14.8], [-4.2, 1.99, 13.47], [-2.09, -0.01, 16.17], [-4.19, 0.02, 17.74], [-2.07, 2.1, 20.71], [-4.16, 2.08, 19.36], [-2.02, 0.05, 22.13], [-2.08, 6.23, 11.84], [-2.08, 6.23, 14.96], [-4.2, 6.23, 13.47], [-2.08, 4.12, 16.2], [-4.19, 4.16, 17.78], [-2.08, 6.23, 20.73], [-4.16, 6.23, 19.38], [-2.06, 4.16, 22.09], [-4.29, 8.45, 11.84], [-2.03, 10.4, 14.8], [-4.14, 10.45, 13.48], [-2.07, 8.35, 16.2], [-4.16, 8.31, 17.8], [-2.09, 10.35, 20.71], [-4.17, 10.39, 19.38], [-2.09, 8.3, 22.09], [-4.18, 8.33, 23.69], [-2.12, 10.39, 26.61], [-4.2, 10.41, 25.28], [-2.08, 8.31, 27.99], [0.2, 0.03, -0.1], [2.2, 2.07, 2.88], [0.04, 2.05, 1.59], [2.08, 0.01, 4.3], [0.03, -0.02, 5.9], [2.1, 2.06, 8.88], [0.02, 2.08, 7.51], [2.07, -0.01, 10.25], [-0.02, -0.04, 11.83], [2.1, 2.05, 14.81], [-0.01, 2.02, 13.48], [2.08, -0.01, 16.18], [-0.01, 0.01, 17.76], [2.08, 1.95, 20.81], [0.02, 2.07, 19.38], [2.44, 0.01, 22.28], [0.01, 4.14, 5.89], [2.1, 6.27, 8.88], [0.04, 6.24, 7.48], [2.14, 4.16, 10.21], [0.14, 4.02, 11.84], [2.29, 6.23, 14.91], [0.05, 6.24, 13.47], [2.08, 4.13, 16.18], [0.01, 4.14, 17.8], [2.08, 6.19, 20.76], [0.01, 6.22, 19.38], [2.1, 4.11, 22.09], [0.03, 4.12, 23.68], [2.05, 6.22, 26.66], [-0.01, 6.21, 25.28], [2.09, 4.13, 27.99], [0.17, 8.47, 11.84], [2.24, 10.41, 14.73], [0.05, 10.47, 13.47], [2.09, 8.34, 16.15], [0.03, 8.3, 17.78], [2.08, 10.37, 20.72], [0.0, 10.38, 19.36], [2.06, 8.29, 22.08], [-0.01, 8.29, 23.69], [2.06, 10.39, 26.65], [-0.02, 10.37, 25.28], [2.08, 8.31, 28.0], [-0.01, 8.34, 29.59], [2.11, 10.55, 32.64], [0.03, 10.39, 31.22], [2.17, 8.35, 33.9], [4.15, 0.0, 5.89], [6.23, 2.09, 8.88], [4.16, 2.07, 7.51], [6.23, 0.01, 10.25], [4.16, 0.0, 11.84], [6.24, 2.08, 14.81], [4.16, 2.08, 13.44], [6.22, 0.01, 16.18], [4.15, 0.0, 17.79], [6.2, 1.91, 20.8], [4.14, 2.07, 19.38], [5.86, -0.01, 22.28], [4.19, 4.17, 11.86], [6.25, 6.24, 14.82], [4.21, 6.29, 13.4], [6.23, 4.15, 16.17], [4.17, 4.12, 17.79], [6.21, 6.18, 20.73], [4.15, 6.22, 19.36], [6.14, 4.1, 22.06], [4.19, 8.5, 11.94], [6.1, 10.39, 14.72], [4.16, 10.75, 13.25], [6.22, 8.33, 16.15], [4.17, 8.29, 17.76], [6.21, 10.4, 20.72], [4.14, 10.39, 19.35], [6.17, 8.3, 22.05], [4.12, 8.29, 23.7], [6.21, 10.4, 26.65], [4.14, 10.38, 25.28], [6.23, 8.32, 28.02], [8.32, 0.04, 11.83], [10.43, 2.07, 14.77], [8.32, 2.09, 13.44], [10.39, 0.01, 16.17], [8.32, 4.17, 11.84], [10.38, 6.23, 14.79], [8.31, 6.24, 13.43], [10.39, 4.15, 16.15], [8.32, 4.12, 17.75], [10.39, 6.23, 20.57], [8.27, 6.22, 19.33], [10.38, 4.11, 22.05], [8.29, 8.31, 17.73], [10.39, 10.59, 20.62], [8.29, 10.38, 19.35], [10.39, 8.35, 22.05]]}}, "run_times": ["r²SCAN relaxation of the crystal's own cell in VASP (4 atoms): 435 s on 16 vCPUs (Intel Xeon).", "r²SCAN relaxation in VASP (144 atoms): 983 s on 32 vCPUs (AMD EPYC).", "a leg of a r²SCAN trajectory in VASP, 31 runs (144 atoms): 700 to 3,994 s each on 32 vCPUs (AMD EPYC, Intel Xeon).", "r²SCAN relaxation after a trajectory, in VASP, 2 runs (144 atoms): 1,135 to 1,357 s each on 32 vCPUs (AMD EPYC, Intel Xeon).", "single points in VASP (r²SCAN, PBEsol, RPBE), 3 runs (144 atoms): 589 to 629 s each on 32 vCPUs (AMD EPYC).", "single point in VASP (r²SCAN), 4 runs (144 atoms): 669 to 1,288 s each on 32 vCPUs (AMD EPYC, Intel Xeon).", "single points in VASP (r²SCAN, HSE06), 3 runs (144 atoms): 8,226 to 10,396 s each on 32 vCPUs (AMD EPYC).", "r²SCAN single point in VASP, with Bader's charges by critic2 (144 atoms): 457 s on 32 vCPUs (Intel Xeon)."]}